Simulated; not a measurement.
{"formula": "Se", "space_group": "P3_221", "property": "spin–orbit splittings at the band edges", "method": {"name": "r²SCAN with spin–orbit coupling", "program": "dft", "known_error": "In our tests on 11 semiconductors with no atom heavier than tellurium, r²SCAN's split-off energies were typically 5% under the measured ones (in Carrier and Wei, arXiv:cond-mat/0403409), while its gaps are usually too narrow, and its spin splittings have had only one test against measurement (Sakano et al., arXiv:1205.3005)."}, "notes": ["The bands, and so the gap, were made self-consistent with spin–orbit coupling, with no atom moved.", "Coordinates of k are in the reciprocal axes of the conventional cell.", "The remaining notes are on the crystal's structure and ground state.", "The gap in r²SCAN+rVV10 is typically 20 to 30% too narrow, by our tests."], "structure": {"cell": {"a": 7.771, "c": 4.859}, "sites": [["Se", "3a", 0.1286, 0, "2/3"], ["Se", "6c", 0.221, 0.6912, 0.0964]], "relaxed_in": "r²SCAN+rVV10", "starting_structure": "a calculated one from the Alexandria database"}, "values": {"r²SCAN_gap_without_the_coupling_eV": 1.35, "r²SCAN_gap_with_the_coupling_eV": 1.24, "valence_top_at": "near k = (0, 0, 0.35)", "conduction_bottom_at": "near k = (0.45, 0, 0.49)", "valence_spin_splitting_meV": 210, "conduction_spin_splitting_meV": 21, "conduction_spin_splitting_coefficient_α_eV_Å": 0.22}, "measured": ["Measured on Se (hexagonal, P3121): band gap 1.74 eV (300 K, direct).", "Measured on Se (gray, helical chains, P3121): band gap 1.84 eV."], "ground_state": {"method": "r²SCAN+rVV10", "program": "dft", "energy_above_hull_meV_per_atom": 21, "magnetic_order": "none"}, "notes_on_the_results": {"notes": ["Without the coupling, neither edge is a threefold level that lies clear of the other bands, so no split-off energy is given.", "Spins at the valence edge: the band's two branches lie 212 meV apart. The edge lies 0.189 Å⁻¹ from A, where time reversal makes them meet, and 156 meV higher than the band there. The mean of the two branches is higher at the edge too, and without the coupling the edge already lies 0.19 Å⁻¹ from A. So it has been moved by something besides the splitting, and no linear coefficient describes it. Close to A the band's branches part by 2αk, with α of 1.50 eV Å along [0 0 1] and next to nothing across it, which doesn't count as the edge's.", "Spins at the conduction edge: the band's two branches lie 21 meV apart. The edge lies 0.050 Å⁻¹ from L, where time reversal makes them meet, and 5.1 meV lower than the band there. Near L they part by 2αk, with a linear coefficient α of 0.22 eV Å across [0 1 0] and next to nothing along it. The spins point towards the point or away from it, in a radial pattern, one way where k lies along [0 1 0] and the other way where it lies across that. Their component along any one axis makes up at most 53% of their squared length, with each direction of k weighted by its splitting squared. Rashba's pattern makes up 1% of the spins' squared length, with the same weights.", "The remaining notes are on the crystal's structure and ground state.", "Another structure of this formula, a measured one (COD 9008579) in space group P3_221 too but with its atoms arranged differently, lies 21 meV per atom below the crystal."]}, "run_times": {"this_property": ["r²SCAN single point, 2 runs (9 atoms): 10 s (36 k-points) and 17 s (180 k-points) on 4 vCPUs (AMD EPYC).", "r²SCAN single point with band energies, 2 runs (9 atoms, 36 k-points): 16 s (bands at 26 k-points) and 26 s (bands at 56 k-points) on 4 vCPUs (AMD EPYC).", "r²SCAN+SOC single point with band energies (9 atoms, 36 k-points, with a search for the band edges over many further k-points): 34 s on 16 vCPUs (AMD EPYC).", "Together these used 14 vCPU-minutes."]}}